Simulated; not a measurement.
{"formula": "SrPdGe2Si", "space_group": "I4mm", "property": "orbital make-up of the electronic states", "method": {"name": "r²SCAN, with Löwdin's projections of the states", "program": "our DFT code", "known_error": "In our tests on 61 crystals, our DFT code and VASP agreed within 0.05 eV on a centre and 1 point on a share nine times in ten, but another choice of orbitals often changes a share by 10 to 60% of itself, and typically moves a centre by 0.1 eV, or by 0.3 for an early metal's d and 0.7 for a metal's p."}, "notes": ["Our DFT code projects the states on free atoms' orbitals, made orthogonal by Löwdin's method, and our own script averages over energy, so counts and shares are approximate.", "A shell's centre is the mean energy of the middle 80% of its filled states, over all its element's atoms, and its marks are the means around their 10% and 90% points. Its count includes its share of the bonds, so a formally empty shell has one too.", "Energies are from the Fermi level, and states are counted down to −12 eV, or −17 for Ge 4s, Ge 4p and Si 3p. A shell may have gaps between its marks, so its centre is a mean and needn't be a level. Weight in a distant band can pull a mark far out, and the centre too.", "Densities of states are of both spins, and are converged to about 5%, except beside narrow peaks and in dips. Those at the Fermi level are averaged over about 0.1 eV, so beside a steep edge they take in its tail.", "The rest of the states lies in shells that aren't named, such as most elements' outer s, or in no orbital, as between the atoms. Most metals' empty p shells aren't projected on, so their neighbours' counts and shares take in part of that weight.", "The empty d shell of Sr is projected on for the shares, and not for the counts.", "The d shell of Sr is wide enough to take in part of the neighbours' states, so its weight at the Fermi level can be too high."], "values": {"filled_shells": {"Pd 4d": {"electrons_per_atom": 9.3, "centre_eV": -3.89, "lower_mark_eV": -5.4, "upper_mark_eV": -2.2}, "Ge 4s": {"electrons_per_atom": 1.6, "centre_eV": -8.27, "lower_mark_eV": -11.3, "upper_mark_eV": -2.0}, "Ge 4p": {"electrons_per_atom": 2.8, "centre_eV": -3.39, "lower_mark_eV": -7.9, "upper_mark_eV": -0.8}, "Si 3p": {"electrons_per_atom": 2.9, "centre_eV": -3.43, "lower_mark_eV": -8.4, "upper_mark_eV": -0.8}}, "states_at_the_fermi_level_per_eV_per_atom": 0.34, "mean_states_per_eV_per_atom_in_ranges_from_the_fermi_level": {"−1.5 to 0 eV": 0.4, "−0.3 to 0 eV": 0.32, "0 to 0.3 eV": 0.37, "0 to 1.5 eV": 0.24}, "shares_at_the_fermi_level_percent": {"Ge 4p": 43, "Si 3p": 17, "Pd 4d": 12, "Sr 4d": 12, "Ge 4s": 6, "the rest": 9}, "states_at_the_fermi_level_per_eV_per_atom_of_its_element": {"Sr 4d": 0.2, "Pd 4d": 0.21, "Ge 4s": 0.054, "Ge 4p": 0.37, "Si 3p": 0.3}}, "structure": {"cell": {"a": 4.436, "c": 10.106}, "sites": [["Sr", "2a", 0, 0, 0], ["Pd", "2a", 0, 0, 0.3657], ["Ge", "4b", 0, 0.5, 0.245], ["Si", "2a", 0, 0, 0.6043]], "relaxed_in": "r²SCAN", "starting_structure": "a calculated one from the Open Quantum Materials Database"}, "ground_state": {"method": "r²SCAN", "program": "our DFT code", "energy_above_hull_meV_per_atom": 13, "magnetic_order": "none"}, "notes_on_the_results": {"notes": ["Within 1.5 eV of the Fermi level the density of states, per eV and atom and averaged over about 0.1 eV, is highest (0.52) at −1.35 eV. Within 1.5 eV of the Fermi level it is lowest (0.16) at +0.90 eV."]}, "run_times": {"this_property": ["Our DFT code, r²SCAN single point with density of states, 2 runs (5 atoms, 9×9×9 k-mesh, 16×16×16 k-mesh for the density of states): 56 s each on 4 vCPUs (AMD EPYC).", "Of these, the runs added for the analysis of the shells (methods run: r²SCAN) used 3.7 vCPU-minutes.", "Of these, the runs added for the analysis of the Fermi level (methods run: r²SCAN) used 3.7 vCPU-minutes.", "A calculation may also rest on runs that weren't added for it."]}}